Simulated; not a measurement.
{"formula": "Sr2MnO4", "space_group": "P2_1/c", "property": "electric field gradients and quadrupole couplings", "method": {"name": "r²SCAN+U (U = 1.7 eV on Mn)", "program": "dft", "known_error": "In our tests on 74 crystals, none a known magnet or with a U, 83 quadrupole couplings lay typically 10% from the measured ones, but small ones can be far off, and in four salts with nearly degenerate d orbitals Fe's Mössbauer splittings were mostly 1.6 to 3 times too large."}, "notes": ["The gradients are for atoms at rest. Vzz is the tensor's principal value of largest size. A coupling is the size of eQVzz/h, for the isotope's tabulated quadrupole moment Q (Stone, IAEA, INDC(NDS)-0833, 2021). A site's number counts its element's sites in the structure's order.", "The gradients are those of the magnetic state, whose order, uneven filling of the orbitals or slight distortion can give a site a gradient or an asymmetry that the structure's symmetry forbids. Where it makes a site's atoms differ, the largest is given. An NQR line leaves out the hyperfine field of that order, which would split it.", "The remaining notes are on the crystal's structure and ground state.", "In our tests on oxides, the gap in r²SCAN with a U missed measured ones by 0.5 eV on average, and was about as often too wide as too narrow.", "r²SCAN+U can choose the wrong magnetic order, or give one to a crystal that really has none."], "caution": "The crystal's structure or ground state is in some doubt; see the notes after the results.", "values": {"sites": {"Sr1": {"Vzz_1e21_V_per_m2": 5.57, "asymmetry": 0.33, "isotope": "87Sr", "quadrupole_coupling_size_MHz": 41.1, "highest_NQR_line_MHz": 6.78}, "Sr2": {"Vzz_1e21_V_per_m2": -5.79, "asymmetry": 0.6, "isotope": "87Sr", "quadrupole_coupling_size_MHz": 42.7, "highest_NQR_line_MHz": 6.9}, "Mn": {"Vzz_1e21_V_per_m2": 5.15, "asymmetry": 0.7, "Vzz_axis": "towards a neighbouring O", "isotope": "55Mn", "quadrupole_coupling_size_MHz": 41.1, "highest_NQR_line_MHz": 11.4}, "O1": {"Vzz_1e21_V_per_m2": 7.01, "asymmetry": 0.59, "isotope": "17O", "quadrupole_coupling_size_MHz": 4.34, "highest_NQR_line_MHz": 1.23}, "O2": {"Vzz_1e21_V_per_m2": -4.23, "asymmetry": 0.67, "isotope": "17O", "quadrupole_coupling_size_MHz": 2.62, "highest_NQR_line_MHz": 0.731}, "O3": {"Vzz_1e21_V_per_m2": 5.72, "asymmetry": 0.77, "isotope": "17O", "quadrupole_coupling_size_MHz": 3.54, "highest_NQR_line_MHz": 0.973}, "O4": {"Vzz_1e21_V_per_m2": 6.32, "asymmetry": 0.56, "isotope": "17O", "quadrupole_coupling_size_MHz": 3.91, "highest_NQR_line_MHz": 1.11}}}, "structure": {"cell": {"a": 5.735, "b": 7.336, "c": 10.97, "beta": 116}, "sites": [["Sr", "4e", 0.0174, 0.0116, 0.3027], ["Sr", "4e", 0.298, 0.6469, 0.5729], ["Mn", "4e", 0.3487, 0.2153, 0.5813], ["O", "4e", 0.1392, 0.1702, 0.1336], ["O", "4e", 0.2539, 0.1565, 0.9247], ["O", "4e", 0.2941, 0.521, 0.0741], ["O", "4e", 0.3186, 0.7675, 0.3051]], "relaxed_in": "r²SCAN+U (U = 1.7 eV on Mn)", "starting_structure": "a guess, made by putting other elements into a known structure and scaling its cell"}, "ground_state": {"method": "r²SCAN+U", "program": "dft", "energy_above_hull_meV_per_atom": 163, "magnetic_order": "antiferromagnetic"}, "notes_on_the_results": {"notes": ["By Löwdin's projections, Mn's d orbitals hold 5.11 electrons, and dxy + dx²−y² − (dxz + dyz)/2 − dz² is +0.21, with z along the axis of Vzz. These counts move charge from anions to cations, so they compare only between sites with like neighbours, and to about 0.03 electron. A positive imbalance makes Vzz more positive, but uneven p orbitals, which aren't counted, often outweigh it.", "The remaining notes are on the crystal's structure and ground state.", "The crystal's relaxation moved far from the starting structure.", "The crystal lies 163 meV per atom above another structure of this formula, a measured one (COD 1008125) in space group I4/mmm.", "The electrons with a U may settle in several states, and this is the lowest that a search found in this cell."]}, "run_times": {"this_property": ["r²SCAN+U single point with electric field gradients (28 atoms, 90 k-points, spin-polarised): 98 s on 16 vCPUs (AMD EPYC).", "r²SCAN+U single point (28 atoms, 90 k-points, spin-polarised): 1.7 min on 16 vCPUs (AMD EPYC).", "Together these used 54 vCPU-minutes."]}}